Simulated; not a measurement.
{"formula": "Tl3Bi3USe8", "space_group": "R-3m", "property": "Bader charges", "method": {"name": "r²SCAN+rVV10, with Bader's analysis of the density", "program": "our DFT code", "known_error": "In our tests on over 100 crystals, our DFT code's and VASP's mean charges of an element differed by 0.01 e in the median, and by about 0.3 e at most, in perchlorates, where our DFT code's match a calculation with all the electrons."}, "notes": ["Sites are numbered by element in the order of the structure's list, and are given only where an element's atoms differ by 0.05 e or more.", "A Bader charge is not an oxidation state: in a salt it's usually smaller, and in an alloy it also counts how the atoms share the space.", "Our own script averages the atoms' charges, and gives any maximum of the density on a bond between two like atoms of a non-metal or metalloid to those atoms.", "The values leave out spin–orbit coupling.", "The remaining notes are on the crystal's structure and ground state.", "A partly filled 5f shell has several states in r²SCAN, and a calculation can end in one that is up to 0.1 eV per atom above the lowest, with another gap and another ranking of the magnetic orders.", "The ground state's moments on uranium are the spins alone, without the orbital moments that spin–orbit coupling brings. The real moments on uranium, and their order, may be quite different, or they may vanish.", "r²SCAN puts the filled 5f levels of uranium too high and the empty ones too low, so the real gap may be much wider than r²SCAN's.", "The ground state's band edges weren't searched for again with spin–orbit coupling, so its gap with that may be too wide. The ground state's two gaps alone don't show whether spin–orbit coupling has inverted the bands.", "With spin–orbit coupling a gap in r²SCAN+rVV10 is usually too narrow, unless the bands are inverted, so it needn't be nearer the real one than the gap without.", "r²SCAN+rVV10 can choose the wrong magnetic order, or give one to a crystal that really has none."], "caution": "The crystal's structure or ground state is in some doubt; see the notes after the results.", "structure": {"cell": {"a": 8.421, "c": 22.796}, "sites": [["Tl", "9d", 0.5, 0, 0.5], ["Bi", "9e", 0.5, 0, 0], ["U", "3a", 0, 0, 0], ["Se", "6c", 0, 0, 0.2604], ["Se", "18h", 0.1623, 0.8377, 0.0707]], "relaxed_in": "r²SCAN+rVV10", "starting_structure": "a calculated one from the Alexandria database"}, "values": {"mean_charges_e": {"Tl": 0.57, "Bi": 1.16, "U": 1.97, "Se": -0.89}, "charges_of_unlike_sites_e": {"Se1": -0.85, "Se2": -0.91}, "mean_basin_volumes_Å3": {"Tl": 31.1, "Bi": 23.9, "U": 21.1, "Se": 34.0}}, "ground_state": {"method": "r²SCAN+rVV10", "program": "our DFT code", "energy_above_hull_meV_per_atom": 14, "magnetic_order": "antiferromagnetic", "kind_of_order_is_decided_in_this_method": false}, "notes_on_the_results": {"notes": ["The remaining notes are on the crystal's structure and ground state.", "The magnetic order is undecided, since the lowest states are too close to rank with confidence.", "The gap depends on the order: in r²SCAN+rVV10 and on the same k-points, another state, with a net moment of 2.0 μB per formula unit, has a gap that is 0.08 eV narrower.", "In its magnetic order, a distortion strains the crystal by up to 0.3%, which is averaged out in the structure that is given."]}, "run_times": {"this_property": ["Our DFT code, r²SCAN+rVV10 single point with Bader charges (30 atoms, 50 k-points, spin-polarised): 4.8 min on 16 vCPUs (Intel Xeon)."]}}